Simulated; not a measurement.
{"formula": "Cs8Au3I4", "space_group": "C2/m", "property": "refractive index and optical absorption", "method": {"name": "r²SCAN+rVV10 by independent particles, moved to HSE06's gap, without excitons, local fields, phonons or spin–orbit coupling", "program": "dft", "known_error": "We have no test on magnets, and in our tests on 54 other crystals with direct gaps over 1.2 eV, it missed the refractive index measured below the gap by 3% on average."}, "notes": ["In a magnet one shift for all transitions is crude, and those within an ion's own shell, which colour many such crystals, are missing. If p, d or f levels of Au and I form a band edge, spin–orbit coupling mixes them, which can brighten a weak or forbidden transition, though not one that parity forbids, and can shrink the spread between polarisations.", "The onsets share the error of HSE06's gap. We have no test on such magnets, and in our tests on 44 magnetic insulators of 3d metals HSE06 missed the measured gap by 0.7 eV on average.", "The remaining notes are on the crystal's structure and ground state.", "r²SCAN+rVV10 can choose the wrong magnetic order, or give one to a crystal that really has none."], "caution": "Some of these results are doubtful; see the notes after them.", "structure": {"cell": {"a": 14.95, "b": 14.935, "c": 10.498, "beta": 134.66}, "sites": [["Cs", "4g", 0, 0.243, 0], ["Cs", "4h", 0, 0.2459, 0.5], ["Cs", "4i", 0.2414, 0, 0.489], ["Cs", "4i", 0.2391, 0, 0.991], ["Au", "2a", 0, 0, 0], ["Au", "4f", 0.25, 0.25, 0.5], ["I", "2b", 0, 0.5, 0], ["I", "2d", 0, 0.5, 0.5], ["I", "4e", 0.25, 0.25, 0]], "relaxed_in": "r²SCAN+rVV10", "starting_structure": "a calculated one from the Alexandria database"}, "values": {"refractive_index_at_long_wavelengths": 2.2, "electronic_permittivity": 4.84, "refractive_index_at_589_nm": 1.85, "refractive_index_at_589_nm_by_polarisation": {"at 19° from a": 1.8, "along b": 1.84, "at 64° from c": 1.9}, "birefringence_at_long_wavelengths": 0.324, "birefringence_at_589_nm": 0.104, "abbe_number": null, "onset_of_direct_absorption_at_1_per_μm_eV": 0.57, "onset_above_band_gap_eV": 0.13, "onset_of_direct_absorption_at_10_per_μm_eV": 3.57, "direct_absorption_at_589_nm_per_μm": 1.3, "efficiency_of_an_ideal_solar_cell_0.5_μm_thick_by_direct_absorption_percent": 9.9}, "ground_state": {"method": "r²SCAN+rVV10", "program": "dft", "energy_above_hull_meV_per_atom": 91, "magnetic_order": "antiferromagnetic"}, "notes_on_the_results": {"notes": ["Every transition is moved up by 0.10 eV, which makes the least direct gap 0.57 eV, as in HSE06. The band gap in HSE06 is 0.44 eV, and without phonons nothing is absorbed between the two.", "The transition across r²SCAN+rVV10's least direct gap is weak: its Kane energy 2|p|²/m is 0.13 eV, as a mean over polarisations. No transition at that point up to 3.0 eV higher has a mean Kane energy of 1 eV.", "Some polarisation reaches 1 per μm at 0.57 eV, and at 0.71 eV all of them do, a spread of 0.14 eV. The first polarisation lies at 14° from a and the last at 66° from a, 80° apart.", "Light of 589 nm lies above the direct gap, so the index there is the real part of a complex one, which we haven't tested and which can change fast with the wavelength. The mean index rises by 0.1291 from 656 to 486 nm, for an Abbe number of 6.6, which doesn't count, since the crystal absorbs at or near those wavelengths.", "The mean indices, the absorption, its onsets and the efficiency are from n and k averaged over the three principal polarisations, whose permittivities are the eigenvalues of the complex tensor. The electronic permittivity is the mean of those eigenvalues in the static limit, and so needn't be the mean index squared. At 589 nm the three polarisations have indices of 1.80, 1.84 and 1.90, and coefficients 4πk/λ of 0.41, 1.0 and 2.4 per μm. The onsets that are given for single polarisations are for linear ones, which needn't be these. Where the polarisations differ much, a real film or powder can be far from their mean, depending on its grains' size and orientation.", "Sunlight (AM1.5G) offers 66.8 mA/cm² above the band gap of 0.44 eV, of which a film 500 nm thick on a mirror, with no reflection at its front, absorbs 58.3 by direct transitions. With only the radiative loss of a perfect absorber with that gap, a film's efficiency would be 9.9%.", "The remaining notes are on the crystal's structure and ground state.", "Each spin is spread over several atoms or lies between them. The spin density's absolute value adds up to 0.94 μB per formula unit, and the moments within atomic spheres, without their signs, to 0.10. The state that counts as parallel spins has a net moment of 1.00 μB per formula unit.", "The ground state's band edges weren't searched for again with spin–orbit coupling, so its gap with that may be too wide."]}, "run_times": {"this_property": ["HSE06 single point with band energies (30 atoms, 4 k-points, bands at 2 k-points, spin-polarised): 2.2 min on 32 vCPUs (Intel Xeon).", "r²SCAN+rVV10 single point with independent-particle optics (30 atoms, 30 k-points, 264 empty bands, k·p interpolation between the k-points, spin-polarised): 2.1 h on 32 vCPUs (Intel Xeon).", "r²SCAN+rVV10 single point with independent-particle optics (30 atoms, 30 k-points, 1 k-point for the optics, 45 empty bands, spin-polarised): 16 min on 16 vCPUs (Intel Xeon).", "Together these used 72 vCPU-hours."]}}